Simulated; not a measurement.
{"formula": "Tm2Ru2O7", "space_group": "Fd-3m", "property": "electric field gradients and quadrupole couplings", "method": {"name": "r²SCAN", "program": "our DFT code", "known_error": "In our tests on 74 crystals, none a known magnet or with a U, 83 quadrupole couplings lay typically 10% from the measured ones, but small ones can be far off, and in four salts with nearly degenerate d orbitals Fe's Mössbauer splittings were mostly 1.6 to 3 times too large."}, "notes": ["The gradients are for atoms at rest. Vzz is the tensor's principal value of largest size. A coupling is the size of eQVzz/h, for the isotope's tabulated quadrupole moment Q (Stone, IAEA, INDC(NDS)-0833, 2021). A site's number counts its element's sites in the structure's order.", "Any hyperfine field from the 4f moments of Tm is left out.", "The remaining notes are on the crystal's structure and ground state.", "Tm is calculated as trivalent, with its 4f electrons held in the core, so their moment and levels are left out. Its PAW file is pslibrary's, regenerated with an added f projector that was set by agreement with VASP.", "Tm's empty 4f level may really lie below the conduction band, and narrow the gap.", "r²SCAN can choose the wrong magnetic order, or give one to a crystal that really has none."], "caution": "The crystal's structure or ground state is in some doubt; see the notes after the results.", "structure": {"origin_choice": 2, "cell": {"a": 10.048}, "sites": [["Tm", "16c", 0, 0, 0], ["Ru", "16d", 0.5, 0.5, 0.5], ["O", "8a", 0.125, 0.125, 0.125], ["O", "48f", 0.4109, 0.125, 0.125]], "relaxed_in": "r²SCAN", "starting_structure": "a calculated one from the Materials Project"}, "values": {"sites": {"Tm": {"Vzz_1e21_V_per_m2": null}, "Ru": {"Vzz_1e21_V_per_m2": -14.8, "asymmetry": 0.05, "isotope": "101Ru", "quadrupole_coupling_size_MHz": 164, "highest_NQR_line_MHz": 49.3}, "O1": {"Vzz_1e21_V_per_m2": -0.149, "asymmetry": 0.18, "Vzz_axis": "along ⟨100⟩", "isotope": "17O", "quadrupole_coupling_size_MHz": 0.092, "highest_NQR_line_MHz": 0.028}, "O2": {"Vzz_1e21_V_per_m2": 5.66, "asymmetry": 0.7, "Vzz_axis": "along ⟨110⟩", "isotope": "17O", "quadrupole_coupling_size_MHz": 3.51, "highest_NQR_line_MHz": 0.975}}}, "ground_state": {"method": "r²SCAN", "program": "our DFT code", "energy_above_hull_meV_per_atom": 0, "magnetic_order_without_4f_moments": "antiferromagnetic", "kind_of_order_is_decided_in_this_method": false}, "notes_on_the_results": {"notes": ["In 10²¹ V/m², Vzz comes out as −26.2 (asymmetry 0.07) at Tm. That isn't given as a value, since the 4f electrons are frozen as a round shell, which leaves out their own gradient.", "By Löwdin's projections, O1's p orbital along the axis of Vzz holds 1.67 electrons, and the two across it 1.67 each on average; O2's p orbital along the axis of Vzz holds 1.55 electrons, and the two across it 1.70 each on average. These counts move charge from anions to cations, so they compare only between sites with like neighbours, and to about 0.03 electron. In our tests an imbalance of under 0.2 electron followed the gradient poorly.", "The structure's symmetry would allow no gradient at O1, but the magnetic order, or a distortion too slight to be shown, breaks that symmetry.", "The gradients are those of the magnetic state, whose order, uneven filling of the orbitals or slight distortion can give a site a gradient or an asymmetry that the structure's symmetry forbids. Where it makes a site's atoms differ, the largest is given. Vzz runs from +5.48 to +5.66 at O2. An NQR line leaves out the hyperfine field of that order, which would split it.", "The remaining notes are on the crystal's structure and ground state.", "The magnetic order is undecided, since the states that were compared may fill their orbitals differently.", "In its magnetic order, a distortion shifts atoms by up to 0.02 Å, which is averaged out in the structure that is given.", "Without a U, the gap in r²SCAN of a compound with moments on an open d shell can be several times too narrow.", "The ground state leaves out spin–orbit coupling, which is strong on Ru, and can change or remove the moments, and with them the order and any gap."]}, "run_times": {"this_property": ["Our DFT code, r²SCAN single point with electric field gradients (44 atoms, 72 k-points, spin-polarised): 79 s on 16 vCPUs (AMD EPYC).", "Our DFT code, r²SCAN single point (44 atoms, 72 k-points, spin-polarised): 97 s on 16 vCPUs (AMD EPYC).", "Together these used 47 vCPU-minutes."]}}